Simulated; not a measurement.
{"formula": "YInTe2", "space_group": "P2/m", "property": "effective masses", "method": {"name": "r²SCAN+rVV10 without spin–orbit coupling or phonons, as the bare bands' conductivity masses, averaged over each edge's carriers at 300 K", "program": "The DFT code and BoltzTraP2 26.3.1", "known_error": "In our tests against HSE06 with spin–orbit coupling, r²SCAN's mean masses were 8% off for the electrons of 12 semiconductors and 13% off for the holes of nine, which were mostly too light."}, "notes": ["A carrier's mass is the harmonic mean over directions.", "The distance to the next band is the least at one k-point, among the states within 0.1 eV of the edge.", "Spin–orbit coupling on its heavy atoms can change the masses markedly.", "Coordinates of k are in the reciprocal axes of the conventional cell.", "The remaining notes are on the crystal's structure and ground state.", "Without spin–orbit coupling, a narrow gap in r²SCAN+rVV10 of a compound of Sb, Te, Hg or Tl can be too wide as well as too narrow.", "With spin–orbit coupling a gap in r²SCAN+rVV10 is usually too narrow, so it needn't be nearer the real one than the gap without."], "structure": {"cell": {"a": 7.596, "b": 4.357, "c": 8.617, "beta": 105.24}, "sites": [["Y", "1a", 0, 0, 0], ["Y", "1e", 0.5, 0.5, 0], ["In", "2m", 0.2173, 0, 0.5352], ["Te", "2m", 0.3959, 0, 0.2127], ["Te", "2n", 0.1027, 0.5, 0.7862]], "relaxed_in": "r²SCAN+rVV10", "starting_structure": "a calculated one from the Alexandria database"}, "values": {"electron_mass_mₑ": 0.6, "electron_masses_by_direction_mₑ": {"at 11° from [10−1]": 0.44, "along b": 0.69, "at 3° from [101]": 0.78}, "electron_density_of_states_mass_mₑ": 1.2, "effective_density_of_conduction_states_at_300_K_per_cm3": 3.2e+19, "conduction_bottom_at": "Γ", "distance_to_the_next_conduction_band_eV": 0.0, "hole_mass_mₑ": 0.39, "hole_masses_by_direction_mₑ": {"at 8° from c": 0.24, "along b": 0.36, "at 8° from the normal to the bc plane": 1.6}, "hole_density_of_states_mass_mₑ": 0.53, "effective_density_of_valence_states_at_300_K_per_cm3": 9.6e+18, "valence_top_at": "zone-boundary point k = (0, 0, 0.5)", "distance_to_the_next_valence_band_eV": 0.51}, "ground_state": {"method": "r²SCAN+rVV10", "program": "dft", "energy_above_hull_meV_per_atom": 51, "magnetic_order": "none"}, "notes_on_the_results": {"notes": ["The remaining notes are on the crystal's structure and ground state.", "Another structure of this formula, one built by analogy with a form of TlYTe₂, in space group R-3m, lies 32 meV per atom below the crystal."]}, "run_times": {"this_property": ["r²SCAN+rVV10 single point with band energies, 6 runs (8 atoms, 80 k-points): from 6 s (bands at 69 k-points) to 16 s (bands at 320 k-points) on 16 vCPUs (AMD EPYC), summing to 68 s.", "BoltzTraP2, band interpolation and Boltzmann transport (8 atoms, 3 bands, 643 irreducible k-points): 23 s on 4 vCPUs (AMD EPYC).", "Together these used 20 vCPU-minutes."]}}